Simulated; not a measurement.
{"formula": "Sr2GaSbO6", "space_group": "I4/m", "property": "band gap under pressure", "method": {"name": "r²SCAN, from cells of slightly less and more volume with the shape and atoms relaxed, at 0 K", "program": "dft", "known_error": "In our tests of r²SCAN on nine mostly stiff crystals without moments, the gap's dE/d ln V was on average 1.0 eV from the measured one and its dE/dP 7 meV per GPa, though a soft crystal's error per GPa can be many times that."}, "notes": ["The slopes leave out spin–orbit coupling, which can change them.", "The remaining notes are on the crystal's structure and ground state.", "The gap in r²SCAN is typically 20 to 30% too narrow, by our tests."], "caution": "Some of these results are doubtful; see the notes after them.", "structure": {"cell": {"a": 5.535, "c": 7.961}, "sites": [["Sr", "4d", 0, 0.5, 0.25], ["Ga", "2a", 0, 0, 0], ["Sb", "2b", 0, 0, 0.5], ["O", "4e", 0, 0, 0.2513], ["O", "8h", 0.2152, 0.2846, 0]], "relaxed_in": "r²SCAN", "starting_structure": "a calculated one from the Materials Project"}, "values": {"gap_slope_with_pressure_meV_per_GPa": 68.4, "gap_slope_with_log_volume_eV": -11.6, "least_direct_gap_slope_with_log_volume_eV": -11.6, "hydrostatic_bulk_modulus_GPa": 169}, "ground_state": {"method": "r²SCAN", "program": "dft", "energy_above_hull_meV_per_atom": 0, "band_gap_eV": 2.25, "band_gap_with_spin_orbit_eV": 2.25, "magnetic_order": "none"}, "notes_on_the_results": {"notes": ["With 2% less and more volume (steps of 0.02 in ln V), and the shape and atoms relaxed, the pressure changes by +3.54 and −3.22 GPa, which is a bulk modulus of 169 GPa. Each 1% of volume changes a by 0.34% and c by 0.33%.", "The r²SCAN gap changes by +236 meV when squeezed and by −227 meV when stretched, so dE/d ln V is −11.57 eV and dE/dP is 68.4 meV per GPa.", "The gap stays direct, so the least direct gap has nearly the same slope.", "Its elastic constants didn't settle whether the structure is mechanically stable, and these results are for it with its symmetry kept."]}, "run_times": {"this_property": ["r²SCAN relaxation in a fixed cell, 5 runs (10 atoms, 300 k-points): from 7 s (1 step) to 15 s (4 steps) on 16 vCPUs (AMD EPYC), summing to 52 s.", "r²SCAN single point with band energies, 3 runs (10 atoms, bands at 35 k-points): from 6 s (75 k-points) to 7 s (4×4×4 k-mesh) on 4 vCPUs (AMD EPYC), summing to 20 s.", "Together these used 15 vCPU-minutes."]}}